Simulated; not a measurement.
{"formula": "Mg4PdGa", "space_group": "I422", "property": "relaxed structure and formation energy", "method": {"name": "r²SCAN", "program": "dft", "known_error": "On alloys and other crystals with few anions or none in our tests, it missed measured formation enthalpies by 0.05 eV per atom and volumes by 1.5% on average. Its competing phases and elements may have used one too. Put on one zero, their energies agreed within 0.13 meV per atom in nine of ten, but about one magnetic run in fifty ended in another state."}, "notes": ["A learned potential took the relaxation's first steps, and DFT finished it. No distortion of lower symmetry was looked for, except any that an order of spins or orbitals brings, so the crystal may be unstable against one.", "The hull is built from a list of measured and predicted phases of these elements, in the same method. Most of those were relaxed by a learned potential and then loosely by DFT, which in a few left the potential's cell as it was.", "In our tests the cohesive energies of 22 transition metals missed by 0.4 eV per atom on average, and a compound carries its elements' errors in proportion.", "The states at the Fermi level are averaged over about 0.1 eV.", "Our list of phases has no other structure of this formula, so none was compared."], "structure": {"cell": {"a": 6.649, "c": 5.2}, "sites": [["Mg", "8j", 0.163, 0.663, 0.25], ["Pd", "2a", 0, 0, 0], ["Ga", "2b", 0, 0, 0.5]], "relaxed_in": "r²SCAN", "before_relaxation": {"source": "a calculated one from the Alexandria database", "space_group": "I422", "cell": {"a": 6.687, "c": 5.263}, "sites": [["Mg", "8j", 0.1635, 0.6635, 0.25], ["Pd", "2a", 0, 0, 0], ["Ga", "2b", 0, 0, 0.5]]}}, "values": {"formation_energy_eV_per_atom": -0.363, "energy_above_hull_meV_per_atom": 0, "cohesive_energy_eV_per_atom": 2.66, "band_gap_eV": 0.0, "states_at_fermi_level_per_eV_per_atom": 0.31, "unenhanced_sommerfeld_coefficient_mJ_per_K2_per_mol_of_atoms": 0.72, "density_g_per_cm3": 3.95, "volume_Å3_per_atom": 19.16, "magnetic_order": "none", "dimensions_of_bonding": 3, "is_polar": false, "nearest_neighbours_Å": {"Pd–Ga": 2.6, "Mg–Pd": 2.81}, "neighbours": {"Mg": "2 Pd at 2.81 Å, 2 Ga at 2.81 Å and 11 Mg (3 at 3.07, 4 at 3.39 and 4 at 3.52 Å)", "Pd": "2 Ga at 2.60 Å and 8 Mg at 2.81 Å", "Ga": "2 Pd at 2.60 Å and 8 Mg at 2.81 Å"}, "lowest_mixture_of_other_formulas": [{"formula": "Mg7Pd2Ga2", "space_group": "C2/m", "share_of_atoms": 0.748, "formation_energy_eV_per_atom": -0.382, "structure_is_from": "Alexandria"}, {"formula": "Mg26Pd7", "space_group": "Fm-3", "share_of_atoms": 0.145, "formation_energy_eV_per_atom": -0.366, "structure_is_by_analogy": true}, {"formula": "Mg5Ga2", "space_group": "Ibam", "share_of_atoms": 0.107, "formation_energy_eV_per_atom": -0.142, "structure_is_from": "the Materials Project"}], "energy_above_that_mixture_meV_per_atom": -8}, "notes_on_the_results": {"notes": ["The formation energy is relative to hcp Mg, fcc Pd (ferromagnetic in r²SCAN, unlike the real metal; the moments lower it by about 10 meV per atom) and α-Ga.", "The relaxed crystal is itself among the listed phases, one from Alexandria.", "No moments survive from a start with parallel spins."]}, "run_times": {"relaxation_and_ground_state": ["The learned potential PET-MAD, first guess at the structure, which DFT may not use (6 atoms): 13 s on 4 vCPUs (AMD EPYC).", "r²SCAN single point, 4 runs (6 atoms): from 6 s (96 k-points, spin-polarised) to 15 s (768 k-points) on 4 vCPUs, summing to 41 s.", "r²SCAN relaxation, 2 runs (6 atoms): 13 s (7×7×7 k-mesh, 5 steps) and 15 s (768 k-points, 4 steps) on 4 vCPUs.", "r²SCAN single point with band energies (6 atoms, 360 k-points, bands at 216 k-points): 24 s on 4 vCPUs (Intel Xeon Platinum 8375C).", "Together these used 7.1 vCPU-minutes."]}}